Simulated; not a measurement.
{"formula": "MnNp2Cl8", "space_group": "C2/m", "property": "relaxed structure and formation energy", "method": {"name": "r²SCAN+U+rVV10 (U = 1.7 eV on Mn)", "program": "dft", "known_error": "On oxides and halides with a U in our tests, it missed measured formation enthalpies by 0.03 eV per atom and volumes by 2% on average."}, "notes": ["A learned potential took the relaxation's first steps, and DFT finished it. No distortion of lower symmetry was looked for, except any that an order of spins or orbitals brings, so the crystal may be unstable against one.", "The values with spin–orbit coupling rest on a further run, with no atom moved and the spins started along c. All the others leave it out. With Pa to Cm we haven't tested the coupling's effect on the formation energy against measurement, and it can differ much between functionals and between programs.", "The hull is built from a list of measured and predicted phases of these elements, in the same method. Most of those were relaxed by a learned potential and then loosely by DFT, which in a few left the potential's cell as it was.", "The energies of the metals with a U, and of O₂, F₂ and Cl₂, each have a shift that is fitted to measured formation enthalpies.", "A label such as Cl1 counts that element's sites, in the structure's order.", "The formation energy is relative to Mn's fitted energy, α-Np and Cl₂'s fitted energy.", "Our list of phases has no other structure of this formula, so none was compared.", "A partly filled 5f shell has several states in r²SCAN, and a calculation can end in one that is up to 0.1 eV per atom above the lowest, with another gap and another ranking of the magnetic orders.", "The moments on neptunium are the spins alone, without the orbital moment, which opposes the spin and is usually as large or larger. The real moments on neptunium, and their order, may be quite different, or they may vanish.", "Neptunium has no stable isotope, so this crystal is radioactive.", "Its gap is called direct or indirect in the zone of the magnetic cell, which is twice as large as the crystal's primitive cell and folds its bands. r²SCAN puts the filled 5f levels of neptunium too high and the empty ones too low, so the real gap may be much wider than r²SCAN's, as it was by 1.5 to 2 eV in our tests of three dioxides.", "With spin–orbit coupling a gap in r²SCAN+U+rVV10 is usually too narrow, so it needn't be nearer the real one than the gap without.", "r²SCAN+U+rVV10 can choose the wrong magnetic order, or give one to a crystal that really has none."], "caution": "Some of these results are doubtful; see the notes after them.", "values": {"formation_energy_eV_per_atom": -2.179, "energy_above_hull_meV_per_atom": 48, "band_gap_eV": 1.79, "gap_is_direct": false, "least_direct_gap_eV": 1.8, "density_g_per_cm3": 4.8, "volume_Å3_per_atom": 25.55, "magnetic_order": "antiferromagnetic", "kind_of_order_is_decided_in_this_method": false, "net_moment_μB_per_formula_unit": 0.0, "formation_energy_with_spin_orbit_eV_per_atom": -2.134, "band_gap_with_spin_orbit_eV": 1.64, "dimensions_of_bonding": 2, "is_polar": false, "nearest_neighbours_Å": {"Mn–Cl": 2.53, "Np–Cl": 2.72}, "neighbours": {"Mn": "6 Cl (2 at 2.53 and 4 at 2.57 Å) [MnCl₆ octahedron, angles 80 to 100°]", "Np": "8 Cl at 2.72 to 3.01 Å", "Cl1": "2 Np at 2.72 Å (93° apart)", "Cl2": "1 Mn at 2.53 Å and 2 Np at 2.92 Å", "Cl3": "3 Np (2 at 2.87 and 1 at 3.01 Å)", "Cl4": "2 Mn at 2.57 Å (100° apart) and 1 Np at 2.91 Å"}, "shortest_distances_of_other_pairs_Å": {"Mn–Mn": 3.93, "Np–Np": 3.93}, "lowest_mixture_of_other_formulas": [{"formula": "NpCl3", "space_group": "P6_3/m", "share_of_atoms": 0.727, "formation_energy_eV_per_atom": -2.449, "structure_is_from": "the Materials Project"}, {"formula": "MnCl2", "space_group": "R-3m", "share_of_atoms": 0.273, "formation_energy_eV_per_atom": -1.635, "structure_is_from": "the Materials Project"}], "energy_above_that_mixture_meV_per_atom": 48}, "structure": {"cell": {"a": 19.769, "b": 3.931, "c": 7.253, "beta": 94.21}, "sites": [["Mn", "2a", 0, 0, 0], ["Np", "4i", 0.3442, 0, 0.6761], ["Cl", "4i", 0.104, 0, 0.5313], ["Cl", "4i", 0.1285, 0, 0.0301], ["Cl", "4i", 0.2611, 0, 0.312], ["Cl", "4i", 0.4899, 0, 0.7716]], "relaxed_in": "r²SCAN+U+rVV10 (U = 1.7 eV on Mn)", "before_relaxation": {"source": "a calculated one from the Alexandria database", "space_group": "C2/m", "cell": {"a": 20.981, "b": 3.876, "c": 8.086, "beta": 101.43}, "sites": [["Mn", "2a", 0, 0, 0], ["Np", "4i", 0.3468, 0, 0.6619], ["Cl", "4i", 0.109, 0, 0.5213], ["Cl", "4i", 0.1229, 0, 0.0667], ["Cl", "4i", 0.2536, 0, 0.334], ["Cl", "4i", 0.4893, 0, 0.7879]]}}, "notes_on_the_results": {"notes": ["The lowest orders lie so close that the rougher and the final runs rank them differently, so the kind of order isn't decided.", "Through its 6 Cl, Mn shares edges with 2 Mn and 4 Np. Through its 8 Cl, Np shares faces with 2 Np, and edges with 2 Mn and 2 Np.", "The strongest bonds, judged by their lengths, form layers, and the shortest contact between those is Cl–Cl at 3.55 Å.", "Occupations of the d shells' natural orbitals, out of 1 for each spin, with U = 1.7 eV on Mn: Mn, majority 1.00 × 5 and minority 0.09 × 2, 0.02 × 3."]}, "run_times": {"relaxation_and_ground_state": ["The learned potential PET-OMat, first guess at the structure, which DFT may not use (11 atoms): 7 s on 4 vCPUs (AMD EPYC).", "r²SCAN+U+rVV10 single point, 11 runs (spin-polarised): from 43 s (11 atoms, 25 k-points, light settings) to 2.0 min (22 atoms, 10 k-points, light settings) on 4 vCPUs (Intel Xeon), summing to 15 min.", "r²SCAN+U+rVV10 single point, 18 runs (spin-polarised): from 20 s (11 atoms, 60 k-points, light settings) to 6.1 min (11 atoms, 144 k-points) on 16 vCPUs (Intel Xeon), summing to 23 min.", "r²SCAN+U+rVV10 relaxation, 10 runs (spin-polarised): from 2.0 min (11 atoms, 144 k-points, 2 steps) to 12 min (11 atoms, 144 k-points, 6 steps) on 16 vCPUs (Intel Xeon), summing to 48 min.", "r²SCAN+U+rVV10 relaxation (11 atoms, 160 k-points, spin-polarised, 6 steps): 9.9 min on 32 vCPUs (Intel Xeon).", "r²SCAN+U+rVV10 relaxation, with its SCF unconverged (11 atoms, 160 k-points, spin-polarised): 4.2 min on 16 vCPUs (Intel Xeon).", "r²SCAN+U+rVV10 single point with band energies, 4 runs (22 atoms, spin-polarised): from 84 s (15 k-points, bands at 13 k-points) to 4.9 min (80 k-points, bands at 74 k-points) on 16 vCPUs (Intel Xeon), summing to 12 min.", "r²SCAN+U+rVV10+SOC single point with band energies, 2 runs (22 atoms, 15 k-points): 9.9 min (bands at 13 k-points) and 55 min (with a search for the band edges over many further k-points) on 16 vCPUs (Intel Xeon).", "Together these used 47 vCPU-hours."]}}